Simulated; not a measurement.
{"formula": "Cu2SnSeS2", "space_group": "Cmc2_1", "property": "Mössbauer parameters", "of": {"nucleus": "119Sn"}, "method": {"name": "r²SCAN", "program": "dft", "known_error": "In our tests its isomer shifts missed 27 measured ones by 0.12 mm/s on average, and its splittings were typically a quarter off, and too large for tin(II)."}, "notes": ["The parameters are for atoms at rest. Velocities are for the γ ray of 23.87 keV. The splitting has the sign of eQVzz, for the excited level's tabulated quadrupole moment Q of −132 mb (Stone, IAEA, INDC(NDS)-0833, 2021).", "The isomer shift is against CaSnO₃ or SnO₂, from the density at the nucleus by a straight line that is fitted to the measured shifts of 27 sites. How well it ranks similar crystals hasn't been tested.", "Spin–orbit coupling is left out, which can move the gradients at and beside Sn. In our tests it moved some heavy elements' by next to nothing, and Bi's in Bi₂Se₃ by over half.", "The remaining notes are on the crystal's structure and ground state.", "r²SCAN puts Cu's and Ag's filled d levels too high, so such a compound's gap is typically 0.6 to 1.1 eV too narrow, and can close."], "values": {"sites": {"Sn": {"isomer_shift_mm_per_s": 1.85, "quadrupole_splitting_mm_per_s": 0.88, "Vzz_1e21_V_per_m2": -9.84, "asymmetry": 0.71, "Vzz_axis": "along a"}}}, "structure": {"cell": {"a": 11.632, "b": 6.73, "c": 6.45}, "sites": [["Cu", "8b", 0.1801, 0.1549, 0], ["Sn", "4a", 0, 0.31, 0.4666], ["Se", "4a", 0, 0.3097, 0.8744], ["S", "8b", 0.1775, 0.1558, 0.3555]], "relaxed_in": "r²SCAN", "starting_structure": "a calculated one from the Alexandria database"}, "ground_state": {"method": "r²SCAN", "program": "dft", "energy_above_hull_meV_per_atom": 31, "magnetic_order": "none"}, "notes_on_the_results": {"notes": ["By Löwdin's projections, Sn's valence shell holds 1.32 s and 1.98 p electrons, of which the p orbital along the axis of Vzz holds 0.67 electrons, and the two across it 0.66 each on average. These counts move charge from anions to cations, so they compare only between sites with like neighbours, and to about 0.03 electron. In our tests an imbalance of under 0.2 electron followed the gradient poorly. In a few test crystals an s electron was worth about +3.6 mm/s of shift, and a p electron −0.4."]}, "run_times": {"this_property": ["r²SCAN single point with electric field gradients, 2 runs (12 atoms): 13 s (360 k-points) and 36 s (720 k-points) on 16 vCPUs.", "r²SCAN single point (12 atoms, 360 k-points): 31 s on 16 vCPUs (Intel Xeon).", "Together these used 21 vCPU-minutes."]}}